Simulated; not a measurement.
{"material": "amorphous Si₆₉Al₁₃Mg₁₀B₈ oxynitride with 7% N", "family": "silicate glasses and oxynitrides", "design": {"base": "Si", "second": "Al", "second_percent": 13, "third": "B", "third_percent": 8, "fourth": "Mg", "fourth_percent": 10, "nitrogen": 7}, "nominal_atomic_percent": {"Al": 4.75, "B": 2.93, "Mg": 3.66, "N": 4.44, "O": 58.99, "Si": 25.23}, "method": "The learned potential PET-MAD-S 1.6 cooled 6 melts of about 101 atoms (starting temperature 4200 to 4400 K) at 120 K/ps, with its pressure corrected to DFT's, to 45% of their starting temperature, and then to 300 K in a few ps. r²SCAN+rVV10 then relaxed each glass's atoms and volume at 0 K. Springs kept the hot anions from pairing. So fast a quench leaves more disorder than a real glass has, and the composition may really crystallise or unmix. VASP then calculated the cells in r²SCAN+rVV10 at one k-point, without spin. A cell counts as relaxed if no force is over 0.15 eV/Å. A learned potential proposes how the ions follow a strain or a field, and directions in which it slides are pinned. That can leave one cell's modulus a fifth too high. The moduli are Voigt's averages, an upper bound. Neighbours are counted within 1.32 times the cation's usual distance to its three nearest anions, and their means are over the cations. The mean bond length averages each kind of bond's median. The formation energy is from the elements' crystals and molecules, whose runs had their own cutoff and k-meshes, with no correction. The electrons' responses are plain r²SCAN's. The spectrum is of independent electrons on a finer mesh, with the empty bands raised by HSE06's shift. Tauc's line is fitted where α is 30,000 to 200,000 per cm, and no gap is given where it ends well below the cells' lowest transitions. The index is at 633 nm, from ε∞ in a finite field, with that spectrum's dispersion.", "check_against_measurements": {"summary": "Against measurements on dense films and bulk glasses of oxides and oxynitrides, this method's mean error, and its root-mean-square error in a change, were: density 1% low and 5% (45 cases); Young's modulus 18% low and 21% (29 cases); index 1% high and 3% (34 cases); dielectric constant κ 3% low and 37% (76 cases); Tauc gap 13% low and 23% (31 cases, and 1 with no value). Over amorphous materials of all sorts, they were 1% high and 2% for 50 bond lengths, and 1% high and 13% for 53 coordination numbers. No formation energy or thermal conductivity was compared.", "properties": {"density": {"bar": "met", "least_change_taken_as_resolved": "12%"}, "Young's modulus": {"bar": "missed, with an error in a change of 21% (23% among films), against a bar of 11% and 64% for predicting no change", "least_change_taken_as_resolved": "26%"}, "refractive index": {"bar": "missed, with an error in a change of 4.1% among films, against a bar of 3.5% and 19% for predicting no change", "least_change_taken_as_resolved": "7%"}, "dielectric constant κ": {"bar": "missed, with an error in a change of 37% (45% among films), against a bar of 15% and 90% for predicting no change", "least_change_taken_as_resolved": "57%"}, "Tauc gap": {"bar": "missed, with an error in a change of 23%, against a bar of 9% and 39% for predicting no change", "least_change_taken_as_resolved": "26%"}, "mean bond length": {"bar": "missed, with an error in a change of 2.7% among films, against a bar of 2% and 22% for predicting no change", "least_change_taken_as_resolved": "4%"}, "mean coordination number": {"bar": "missed, with an error in a change of 13% (15% among films), against a bar of 10% and 69% for predicting no change", "least_change_taken_as_resolved": "17%"}}}, "density_g_per_cm3": {"mean": 2.436, "standard_error": 0.035, "cells": 6}, "youngs_modulus_gpa": {"mean": 82.612, "standard_error": 4.668, "cells": 6}, "refractive_index": {"mean": 1.541, "standard_error": 0.008, "cells": 4}, "static_dielectric_constant": {"mean": 5.006, "standard_error": 0.215, "cells": 4}, "tauc_gap_ev": {"mean": 6.534, "standard_error": 0.072, "cells": 4}, "mean_coordination": {"mean": 4.005, "standard_error": 0.021, "cells": 6}, "mean_bond_length_angstrom": {"mean": 1.686, "standard_error": 0.004, "cells": 6}, "formation_energy_ev_per_atom": {"mean": -2.804, "standard_error": 0.011, "cells": 6}, "reuss_lower_bound_on_youngs_modulus_gpa": 75.342, "neighbours": {"Al": {"N": {"number": 0.276, "median_distance_angstrom": 1.824}, "O": {"number": 3.897, "median_distance_angstrom": 1.766}}, "B": {"N": {"number": 0.389, "median_distance_angstrom": 1.462}, "O": {"number": 2.556, "median_distance_angstrom": 1.367}}, "Mg": {"N": {"number": 0.455, "median_distance_angstrom": 2.048}, "O": {"number": 4.227, "median_distance_angstrom": 2.088}}, "N": {"Al": {"number": 0.296, "median_distance_angstrom": 1.824}, "B": {"number": 0.259, "median_distance_angstrom": 1.462}, "Mg": {"number": 0.37, "median_distance_angstrom": 2.048}, "Si": {"number": 2.037, "median_distance_angstrom": 1.693}}, "O": {"Al": {"number": 0.317, "median_distance_angstrom": 1.766}, "B": {"number": 0.129, "median_distance_angstrom": 1.367}, "Mg": {"number": 0.261, "median_distance_angstrom": 2.088}, "Si": {"number": 1.553, "median_distance_angstrom": 1.623}}, "Si": {"N": {"number": 0.362, "median_distance_angstrom": 1.693}, "O": {"number": 3.638, "median_distance_angstrom": 1.623}}}, "spectrum": {"note": "Near and below the gap it includes the defect states that so fast a quench leaves.", "photon_energy_ev": [5.5, 6.0, 6.5, 7.0, 7.5, 8.0, 8.5, 9.0, 9.5], "epsilon_2": [0.013, 0.029, 0.042, 0.087, 0.173, 0.32, 0.533, 0.827, 1.119]}, "notes_on_the_results": {"remarks": ["HSE06's highest filled and lowest empty levels at Γ, which may be a defect's, lie 4.94, 4.58, 5.39, 5.13 eV apart in the cells. It puts the six levels on each side of the gap 1.04 eV further apart, on average, than r²SCAN does.", "Tauc's line is fitted to the cells' mean r²SCAN spectrum of independent electrons, raised by that much, where α is 30,000 to 200,000 cm⁻¹. α first reaches 10,000 cm⁻¹ at 6.60 eV and 100,000 cm⁻¹ at 8.30 eV.", "The cells' own indices are 1.543, 1.563, 1.529, 1.529, and those cells' mean density is 2.423 g/cm³."]}, "run_times": ["melt and quench on the learned potential PET-MAD-S 1.6 (with VASP's single points, to correct its pressure), 6 runs (99 to 101 atoms): 6,330 to 10,276 s each on 4 vCPUs (AMD EPYC).", "r²SCAN+rVV10 relaxation in VASP, 6 runs (99 to 101 atoms): 267 to 481 s each on 16 vCPUs (AMD EPYC).", "r²SCAN response to a field in VASP, 4 runs (99 to 101 atoms): 1,280 to 1,515 s each on 16 vCPUs (AMD EPYC).", "r²SCAN response to a field in VASP (again, by damped steps, as the Born charges had missed their sum rule), 2 runs (99 to 101 atoms): 2,775 to 2,835 s each on 16 vCPUs (AMD EPYC).", "r²SCAN+rVV10 force constants in VASP, 4 runs (99 to 101 atoms): 654 to 792 s each on 16 vCPUs (AMD EPYC).", "r²SCAN+rVV10 elastic constants in VASP, 6 runs (99 to 101 atoms): 819 to 1,549 s each on 16 vCPUs (AMD EPYC).", "HSE06 levels in VASP, 4 runs (99 to 101 atoms): 111 to 176 s each on 16 vCPUs (AMD EPYC).", "r²SCAN optical spectrum in VASP, 4 runs (99 to 101 atoms): 425 to 658 s each on 16 vCPUs (AMD EPYC, Intel Xeon)."]}